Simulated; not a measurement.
{"pair": "Kr–Ag", "atomic_numbers": [36, 47], "series": ["Short-range repulsion between Kr and another atom", "Short-range repulsion between Ag and another atom"], "about": "The energy of two neutral atoms as they're pushed together, over that of the separate atoms in the same method. It sets how an ion scatters and slows in plasma etching, sputtering and implantation. Each value is that of the lowest electronic state found with the nuclei at rest. A real collision can be too fast to stay in that state, and can eject electrons, and in a solid the neighbours change the last few eV.", "method": "All-electron calculations in PySCF, spin-unrestricted, with scalar relativity (spin-free X2C), Gaussian nuclei, density fitting and no spin–orbit coupling. The basis is Dyall's uncontracted all-electron triple-zeta one, to which we added even-tempered diffuse functions, and d and f functions in its gaps. It has no counterpoise correction. Of the functionals, r²SCAN is the main one, and only ωB97M-V has a term for dispersion.", "search": "At each distance r²SCAN searched the spins and the numbers of filled σ, π, δ and φ orbitals, in the like double-zeta basis, with real orbitals and the symmetry C2v. It moved one electron at a time, tried the neighbouring distances' configurations and orbitals, and tried opposite spins on the two atoms. The other methods ranked up to twelve of its configurations within 2 eV of its lowest, in that basis. Its own lowest few and each of theirs were then run in the triple-zeta basis, where each method gives its lowest. They all start from r²SCAN's orbitals, so they can miss a state that it puts higher or lacks, as where Hartree–Fock would part the two spins further, or slide into another of the same symmetry. No solution's stability was tested, so one may be a saddle point, and too high. For each free atom, up to eight within 2 eV were run in every method. A d-block atom was also run from every high-spin filling of its s and d orbitals, and of their hybrids. Under about 100 eV, Hartree–Fock then made a like search of its own for the pair, and gives the lower of its two results. MP2 and CCSD(T) weren't run on that search's states.", "correlated_methods": "CCSD(T) is unrestricted MP2 in the triple-zeta basis, plus the difference between CCSD(T) and MP2 in the double-zeta one, without its highest empty orbitals. For the pair it's the lowest over the configurations that are lowest in r²SCAN, ωB97M-V or MP2. A run with an amplitude over 0.6 has broken down, and isn't counted, for the pair or for an atom. CCSD(T) also needs the same Hartree–Fock determinant in both bases. So under 100 eV it isn't given where a jump in the difference between their MP2 correlation energies suggests otherwise, as at about 0.2% of points. MP2 and CCSD(T) correlate the outer 19 of the 83 electrons, and are given only at distances where a gap still lies between those and the rest. In MP2 tests of four heavy pairs that freeze shallow shells, that raised the repulsion by up to 4% at 20 to 110 eV, and by up to 16% at a few eV.", "formulas": "ZBL, Kr–C and Molière aren't calculations of this pair. They're the general screened Coulomb formulas that simulators of sputtering and implantation use, with the last two on Firsov's screening length, as in SDTrimSP's manual (Mutzke et al., report IPP 2019-02).", "numerical_checks": "A sample of 89 pairs was searched again, about twice as widely. Atoms with open d shells are the hardest to search, and there is one such atom in 39 of those pairs, and two in 14. Of the sample's 1845 distances, the second search was over 0.05 eV lower at 5 (at worst by 0.08 eV, for Mg–La at 2.2 Å, or 4% of its energy of 2.11 eV), and the first at 4 (at worst by 0.12 eV, for Br–Zr at 2 Å, or 7.1% of its energy of -1.67 eV). At 24 test geometries of 12 pairs, a much finer grid, exact integrals on the same density, and dropping fewer nearly dependent functions each moved r²SCAN's repulsion by at most 0.004 eV, and at most 0.7%.", "lab_check": "This sort of pair hasn't been checked against measurements, which we have only for pairs of noble gases. Pairs of noble gases missed our check against 26 curves of 14 pairs, which were fitted to the scattering of fast beams between 1954 and 1974, and mostly come from one review (Leonas, Sov. Phys. Usp. 15, 266 (1973)). At the middles of those curves, from 0.4 to 78 eV, r²SCAN's closest approach is off by a mean 5.4% (the mark was 5%, the signed mean is +3.7% and the worst 13%), CCSD(T)'s by 5.4% and the ZBL formula's by 9.7%. In its changes between pairs, of a mean 0.61 Å, r²SCAN is off by 21% (the mark was a third), with the right sign in 219 of the 222 over 0.1 Å.", "doubts": ["Some of these results are doubtful; see the notes after them."], "free_atoms_in_r²SCAN": {"Kr": {"spin": 0, "highest_filled_level_eV": -9.65}, "Ag": {"spin": 1, "highest_filled_level_eV": -4.94}}, "energies_eV": [{"distance_Å": 0.3, "r²SCAN": 10187.8, "LDA": 10161.8, "PBE0": 10181.4, "ωB97M-V": 10187.5, "Hartree–Fock": 10199.4, "ZBL": 10431.5, "Kr–C": 9976.5, "Molière": 10563.8}, {"distance_Å": 0.35, "r²SCAN": 6895.4, "LDA": 6873.7, "PBE0": 6890.5, "ωB97M-V": 6895.7, "Hartree–Fock": 6906.8, "ZBL": 6993.7, "Kr–C": 6685.1, "Molière": 7401.7}, {"distance_Å": 0.4, "r²SCAN": 4897.1, "LDA": 4880.0, "PBE0": 4894.6, "ωB97M-V": 4898.5, "Hartree–Fock": 4910.6, "ZBL": 4852.7, "Kr–C": 4624.9, "Molière": 5348.8}, {"distance_Å": 0.45, "r²SCAN": 3451.5, "LDA": 3438.7, "PBE0": 3449.2, "ωB97M-V": 3452.3, "Hartree–Fock": 3458.0, "MP2": 3455.5, "CCSD(T)": 3455.7, "ZBL": 3460.9, "Kr–C": 3283.1, "Molière": 3951.4}, {"distance_Å": 0.5, "r²SCAN": 2478.8, "LDA": 2468.0, "PBE0": 2477.1, "ωB97M-V": 2479.4, "Hartree–Fock": 2483.8, "MP2": 2480.7, "CCSD(T)": 2481.1, "ZBL": 2524.2, "Kr–C": 2380.9, "Molière": 2966.7}, {"distance_Å": 0.6, "r²SCAN": 1389.9, "LDA": 1381.5, "PBE0": 1388.9, "ωB97M-V": 1390.6, "Hartree–Fock": 1395.2, "MP2": 1392.1, "CCSD(T)": 1392.2, "ZBL": 1414.8, "Kr–C": 1318.1, "Molière": 1730.7}, {"distance_Å": 0.7, "r²SCAN": 837.5, "LDA": 830.9, "PBE0": 837.0, "ωB97M-V": 838.4, "Hartree–Fock": 843.3, "MP2": 839.4, "CCSD(T)": 840.1, "ZBL": 835.7, "Kr–C": 769.3, "Molière": 1042.0}, {"distance_Å": 0.8, "r²SCAN": 515.6, "LDA": 510.3, "PBE0": 515.2, "ωB97M-V": 516.5, "Hartree–Fock": 520.7, "MP2": 517.0, "CCSD(T)": 517.8, "ZBL": 513.3, "Kr–C": 466.8, "Molière": 641.2}, {"distance_Å": 0.9, "r²SCAN": 315.6, "LDA": 311.5, "PBE0": 315.5, "ωB97M-V": 316.5, "Hartree–Fock": 319.6, "MP2": 316.1, "CCSD(T)": 316.9, "ZBL": 325.0, "Kr–C": 291.5, "Molière": 401.0}, {"distance_Å": 1.0, "r²SCAN": 195.1, "LDA": 192.0, "PBE0": 195.1, "ωB97M-V": 195.9, "Hartree–Fock": 198.2, "MP2": 195.0, "CCSD(T)": 195.8, "ZBL": 211.1, "Kr–C": 185.9, "Molière": 253.9}, {"distance_Å": 1.1, "r²SCAN": 123.3, "LDA": 120.8, "PBE0": 123.4, "ωB97M-V": 124.0, "Hartree–Fock": 126.0, "MP2": 123.0, "CCSD(T)": 123.7, "ZBL": 140.1, "Kr–C": 120.6, "Molière": 162.4}, {"distance_Å": 1.2, "r²SCAN": 79.74, "LDA": 77.62, "PBE0": 79.84, "ωB97M-V": 80.34, "Hartree–Fock": 82.2, "MP2": 79.32, "CCSD(T)": 80.02, "ZBL": 94.83, "Kr–C": 79.15, "Molière": 104.8}, {"distance_Å": 1.3, "r²SCAN": 52.4, "LDA": 50.56, "PBE0": 52.51, "ωB97M-V": 52.93, "Hartree–Fock": 54.69, "MP2": 52.0, "CCSD(T)": 52.66, "ZBL": 65.33, "Kr–C": 52.47, "Molière": 68.06}, {"distance_Å": 1.4, "r²SCAN": 34.74, "LDA": 33.12, "PBE0": 34.87, "ωB97M-V": 35.21, "Hartree–Fock": 36.87, "MP2": 34.39, "CCSD(T)": 35.01, "ZBL": 45.74, "Kr–C": 35.05, "Molière": 44.48}, {"distance_Å": 1.5, "r²SCAN": 23.1, "LDA": 21.69, "PBE0": 23.24, "ωB97M-V": 23.52, "Hartree–Fock": 25.06, "MP2": 22.82, "CCSD(T)": 23.37, "ZBL": 32.5, "Kr–C": 23.57, "Molière": 29.21}, {"distance_Å": 1.6, "r²SCAN": 15.36, "LDA": 14.13, "PBE0": 15.51, "ωB97M-V": 15.73, "Hartree–Fock": 17.14, "MP2": 15.14, "CCSD(T)": 15.63, "ZBL": 23.41, "Kr–C": 15.93, "Molière": 19.27}, {"distance_Å": 1.8, "r²SCAN": 6.782, "LDA": 5.865, "PBE0": 6.95, "ωB97M-V": 7.06, "Hartree–Fock": 8.179, "MP2": 6.688, "CCSD(T)": 7.018, "ZBL": 12.58, "Kr–C": 7.37, "Molière": 8.483}, {"distance_Å": 2.0, "r²SCAN": 3.004, "LDA": 2.323, "PBE0": 3.17, "ωB97M-V": 3.205, "Hartree–Fock": 4.058, "MP2": 3.002, "CCSD(T)": 3.202, "ZBL": 7.03, "Kr–C": 3.456, "Molière": 3.78}, {"distance_Å": 2.2, "r²SCAN": 1.339, "LDA": 0.836, "PBE0": 1.493, "ωB97M-V": 1.488, "Hartree–Fock": 2.125, "MP2": 1.395, "CCSD(T)": 1.505, "ZBL": 4.052, "Kr–C": 1.638, "Molière": 1.702}, {"distance_Å": 2.4, "r²SCAN": 0.595, "LDA": 0.224, "PBE0": 0.732, "ωB97M-V": 0.705, "Hartree–Fock": 1.186, "MP2": 0.674, "CCSD(T)": 0.733, "ZBL": 2.392, "Kr–C": 0.783, "Molière": 0.773}, {"distance_Å": 2.6, "r²SCAN": 0.255, "LDA": -0.019, "PBE0": 0.371, "ωB97M-V": 0.335, "Hartree–Fock": 0.705, "MP2": 0.334, "CCSD(T)": 0.367, "ZBL": 1.437, "Kr–C": 0.377, "Molière": 0.353}, {"distance_Å": 2.8, "r²SCAN": 0.098, "LDA": -0.106, "PBE0": 0.193, "ωB97M-V": 0.153, "Hartree–Fock": 0.442, "MP2": 0.165, "CCSD(T)": 0.186, "ZBL": 0.876, "Kr–C": 0.182, "Molière": 0.162}, {"distance_Å": 3.0, "r²SCAN": 0.025, "LDA": -0.126, "PBE0": 0.1, "ωB97M-V": 0.062, "Hartree–Fock": 0.287, "MP2": 0.075, "CCSD(T)": 0.091, "ZBL": 0.539, "Kr–C": 0.089, "Molière": 0.075}], "closest_approach": {"about": "The turning point of a head-on collision with that energy in the centre-of-mass frame, by interpolating each method's energies.", "values": [{"energy_eV": 1, "distance_Å": {"r²SCAN": 2.272, "LDA": 2.167, "PBE0": 2.311, "ωB97M-V": 2.306, "Hartree–Fock": 2.463, "MP2": 2.29, "CCSD(T)": 2.313, "ZBL": 2.746, "Kr–C": 2.333, "Molière": 2.334}, "formulas'_errors_in_%_of_r²SCAN's_distance": {"ZBL": 20.8, "Kr–C": 2.7, "Molière": 2.7}, "of_the_methods_but_Hartree–Fock": {"spread_in_%_of_r²SCAN's_distance": 6.4, "against_ZBL": "all stop the atoms closer together"}}, {"energy_eV": 3, "distance_Å": {"r²SCAN": 2.0, "LDA": 1.946, "PBE0": 2.014, "ωB97M-V": 2.017, "Hartree–Fock": 2.091, "MP2": 2.0, "CCSD(T)": 2.017, "ZBL": 2.313, "Kr–C": 2.038, "Molière": 2.058}, "formulas'_errors_in_%_of_r²SCAN's_distance": {"ZBL": 15.6, "Kr–C": 1.9, "Molière": 2.9}, "of_the_methods_but_Hartree–Fock": {"spread_in_%_of_r²SCAN's_distance": 3.6, "against_ZBL": "all stop the atoms closer together"}}, {"energy_eV": 10, "distance_Å": {"r²SCAN": 1.705, "LDA": 1.679, "PBE0": 1.709, "ωB97M-V": 1.713, "Hartree–Fock": 1.745, "MP2": 1.701, "CCSD(T)": 1.711, "ZBL": 1.877, "Kr–C": 1.72, "Molière": 1.76}, "formulas'_errors_in_%_of_r²SCAN's_distance": {"ZBL": 10.1, "Kr–C": 0.9, "Molière": 3.2}, "of_the_methods_but_Hartree–Fock": {"spread_in_%_of_r²SCAN's_distance": 2.0, "against_ZBL": "all stop the atoms closer together"}}, {"energy_eV": 30, "distance_Å": {"r²SCAN": 1.436, "LDA": 1.423, "PBE0": 1.437, "ωB97M-V": 1.44, "Hartree–Fock": 1.453, "MP2": 1.433, "CCSD(T)": 1.438, "ZBL": 1.524, "Kr–C": 1.439, "Molière": 1.494}, "formulas'_errors_in_%_of_r²SCAN's_distance": {"ZBL": 6.1, "Kr–C": 0.2, "Molière": 4.0}, "of_the_methods_but_Hartree–Fock": {"spread_in_%_of_r²SCAN's_distance": 1.1, "against_ZBL": "all stop the atoms closer together"}}, {"energy_eV": 100, "distance_Å": {"r²SCAN": 1.148, "LDA": 1.142, "PBE0": 1.148, "ωB97M-V": 1.149, "Hartree–Fock": 1.154, "MP2": 1.147, "CCSD(T)": 1.148, "ZBL": 1.186, "Kr–C": 1.144, "Molière": 1.211}, "formulas'_errors_in_%_of_r²SCAN's_distance": {"ZBL": 3.4, "Kr–C": -0.3, "Molière": 5.5}, "of_the_methods_but_Hartree–Fock": {"spread_in_%_of_r²SCAN's_distance": 0.6, "against_ZBL": "all stop the atoms closer together"}}, {"energy_eV": 300, "distance_Å": {"r²SCAN": 0.91, "LDA": 0.908, "PBE0": 0.91, "ωB97M-V": 0.911, "Hartree–Fock": 0.913, "MP2": 0.911, "CCSD(T)": 0.911, "ZBL": 0.918, "Kr–C": 0.894, "Molière": 0.963}, "formulas'_errors_in_%_of_r²SCAN's_distance": {"ZBL": 0.8, "Kr–C": -1.8, "Molière": 5.8}, "of_the_methods_but_Hartree–Fock": {"spread_in_%_of_r²SCAN's_distance": 0.4, "against_ZBL": "all stop the atoms closer together"}}, {"energy_eV": 1000, "distance_Å": {"r²SCAN": 0.664, "LDA": 0.663, "PBE0": 0.664, "ωB97M-V": 0.664, "Hartree–Fock": 0.665, "MP2": 0.665, "CCSD(T)": 0.665, "ZBL": 0.665, "Kr–C": 0.65, "Molière": 0.708}, "formulas'_errors_in_%_of_r²SCAN's_distance": {"ZBL": 0.1, "Kr–C": -2.1, "Molière": 6.7}, "of_the_methods_but_Hartree–Fock": {"spread_in_%_of_r²SCAN's_distance": 0.3, "against_ZBL": "all stop the atoms closer together"}}, {"energy_eV": 3000, "distance_Å": {"r²SCAN": 0.4707, "LDA": 0.4702, "PBE0": 0.4706, "ωB97M-V": 0.4708, "Hartree–Fock": 0.471, "MP2": 0.4707, "CCSD(T)": 0.4707, "ZBL": 0.4722, "Kr–C": 0.4637, "Molière": 0.498}, "formulas'_errors_in_%_of_r²SCAN's_distance": {"ZBL": 0.3, "Kr–C": -1.5, "Molière": 5.8}, "of_the_methods_but_Hartree–Fock": {"spread_in_%_of_r²SCAN's_distance": 0.1, "against_ZBL": "all stop the atoms closer together"}}]}, "momentum_transfer_cross_section": {"about": "The classical scattering integral of 1 − cos θ over the impact area, at that energy in the centre-of-mass frame, by our own quadrature. A calculated curve counts only where it's positive, so the pair's attraction is left out. The nuclear stopping is the energy that the moving atom loses to one at rest, integrated over the impact area, and so is that area times half its loss in a head-on collision. It's for the elements' mean masses, and leaves out electronic stopping.", "values": [{"energy_eV": 100, "area_Å²": {"r²SCAN": 4.74, "LDA": 4.7, "PBE0": 4.74, "ωB97M-V": 4.76, "Hartree–Fock": 4.8, "MP2": 4.73, "CCSD(T)": 4.75, "ZBL": 5.13, "Kr–C": 4.73, "Molière": 5.23}, "formulas'_errors_in_%_of_r²SCAN's_area": {"ZBL": 8.2, "Kr–C": -0.3, "Molière": 10.2}, "nuclear_stopping": {"Kr on Ag": {"energy_in_the_laboratory_eV": 178, "eV_Å²": {"r²SCAN": 415.0, "ZBL": 449.0}}, "Ag on Kr": {"energy_in_the_laboratory_eV": 229, "eV_Å²": {"r²SCAN": 534.0, "ZBL": 578.0}}}}, {"energy_eV": 300, "area_Å²": {"r²SCAN": 3.04, "LDA": 3.02, "PBE0": 3.04, "ωB97M-V": 3.04, "Hartree–Fock": 3.06, "MP2": 3.04, "CCSD(T)": 3.04, "ZBL": 3.15, "Kr–C": 2.97, "Molière": 3.41}, "formulas'_errors_in_%_of_r²SCAN's_area": {"ZBL": 3.5, "Kr–C": -2.2, "Molière": 12.1}, "nuclear_stopping": {"Kr on Ag": {"energy_in_the_laboratory_eV": 533, "eV_Å²": {"r²SCAN": 798.0, "ZBL": 826.0}}, "Ag on Kr": {"energy_in_the_laboratory_eV": 686, "eV_Å²": {"r²SCAN": 1030.0, "ZBL": 1060.0}}}}, {"energy_eV": 1000, "area_Å²": {"r²SCAN": 1.72, "LDA": 1.71, "PBE0": 1.72, "ωB97M-V": 1.72, "Hartree–Fock": 1.72, "MP2": 1.72, "CCSD(T)": 1.72, "ZBL": 1.71, "Kr–C": 1.63, "Molière": 1.93}, "formulas'_errors_in_%_of_r²SCAN's_area": {"ZBL": -0.3, "Kr–C": -4.8, "Molière": 12.6}, "nuclear_stopping": {"Kr on Ag": {"energy_in_the_laboratory_eV": 1777, "eV_Å²": {"r²SCAN": 1500.0, "ZBL": 1500.0}}, "Ag on Kr": {"energy_in_the_laboratory_eV": 2287, "eV_Å²": {"r²SCAN": 1930.0, "ZBL": 1930.0}}}}, {"energy_eV": 3000, "area_Å²": {"r²SCAN": 0.894, "LDA": 0.891, "PBE0": 0.893, "ωB97M-V": 0.894, "Hartree–Fock": 0.895, "MP2": 0.894, "CCSD(T)": 0.894, "ZBL": 0.9, "Kr–C": 0.866, "Molière": 1.02}, "formulas'_errors_in_%_of_r²SCAN's_area": {"ZBL": 0.7, "Kr–C": -3.1, "Molière": 14.0}, "nuclear_stopping": {"Kr on Ag": {"energy_in_the_laboratory_eV": 5331, "eV_Å²": {"r²SCAN": 2340.0, "ZBL": 2360.0}}, "Ag on Kr": {"energy_in_the_laboratory_eV": 6862, "eV_Å²": {"r²SCAN": 3020.0, "ZBL": 3040.0}}}}]}, "electronic_states": {"about": "In r²SCAN. The screening is the energy as a share of the bare nuclei's repulsion. The spin is the excess of electrons with one spin over those with the other, or 2S. Where S² is well over S(S + 1), the determinant mixes several spin states, and its spin needn't be the true ground state's. Other methods' spins are given where their lowest configuration's differs. A dipole is positive if the second atom's end is. The next configuration's energy is over the lowest's, and is given only where one that was run lies within 1 eV. It has to differ in its numbers of σ, π, δ or φ electrons, or of doubly filled orbitals.", "values": [{"distance_Å": 0.3, "screening": 0.125, "electrons": "31 σ, 36 π, 12 δ, 4 φ", "spin": 1, "S²": 0.75, "highest_filled_level_eV": -2.17, "dipole_D": 4.98, "next_configuration_eV": 0.34, "starts_tried": 8}, {"distance_Å": 0.35, "screening": 0.0991, "electrons": "31 σ, 36 π, 12 δ, 4 φ", "spin": 1, "S²": 0.75, "highest_filled_level_eV": -2.33, "dipole_D": 1.95, "next_configuration_eV": 0.9, "starts_tried": 19}, {"distance_Å": 0.4, "screening": 0.0804, "electrons": "33 σ, 36 π, 12 δ, 2 φ", "spin": 1, "S²": 1.76, "highest_filled_level_eV": -2.37, "dipole_D": 0.92, "spin_in_other_methods": {"LDA": 3, "PBE0": 3, "ωB97M-V": 3, "Hartree–Fock": 3}, "next_configuration_eV": 0.21, "starts_tried": 28}, {"distance_Å": 0.45, "screening": 0.0637, "electrons": "34 σ, 36 π, 12 δ, 1 φ", "spin": 3, "S²": 3.75, "highest_filled_level_eV": -2.83, "dipole_D": 1.08, "starts_tried": 26}, {"distance_Å": 0.5, "screening": 0.0509, "electrons": "34 σ, 36 π, 13 δ", "spin": 3, "S²": 3.76, "highest_filled_level_eV": -2.63, "dipole_D": 1.34, "spin_in_other_methods": {"LDA": 1, "ωB97M-V": 1, "MP2": 1, "CCSD(T)": 1}, "next_configuration_eV": 0.32, "starts_tried": 23}, {"distance_Å": 0.6, "screening": 0.0342, "electrons": "35 σ, 36 π, 12 δ", "spin": 1, "S²": 0.76, "highest_filled_level_eV": -2.9, "dipole_D": -0.05, "starts_tried": 15}, {"distance_Å": 0.7, "screening": 0.0241, "electrons": "35 σ, 36 π, 12 δ", "spin": 1, "S²": 0.75, "highest_filled_level_eV": -2.26, "dipole_D": -2.42, "next_configuration_eV": 0.98, "starts_tried": 10}, {"distance_Å": 0.8, "screening": 0.0169, "electrons": "35 σ, 36 π, 12 δ", "spin": 1, "S²": 0.76, "highest_filled_level_eV": -2.29, "dipole_D": -2.02, "starts_tried": 6}, {"distance_Å": 0.9, "screening": 0.0117, "electrons": "35 σ, 36 π, 12 δ", "spin": 1, "S²": 0.75, "highest_filled_level_eV": -2.56, "dipole_D": -1.7, "starts_tried": 6}, {"distance_Å": 1.0, "screening": 0.00801, "electrons": "35 σ, 36 π, 12 δ", "spin": 1, "S²": 0.75, "highest_filled_level_eV": -2.84, "dipole_D": -1.71, "starts_tried": 6}, {"distance_Å": 1.1, "screening": 0.00557, "electrons": "35 σ, 36 π, 12 δ", "spin": 1, "S²": 0.75, "highest_filled_level_eV": -3.1, "dipole_D": -1.69, "starts_tried": 6}, {"distance_Å": 1.2, "screening": 0.00393, "electrons": "35 σ, 36 π, 12 δ", "spin": 1, "S²": 0.75, "highest_filled_level_eV": -3.29, "dipole_D": -1.74, "starts_tried": 6}, {"distance_Å": 1.3, "screening": 0.0028, "electrons": "35 σ, 36 π, 12 δ", "spin": 1, "S²": 0.75, "highest_filled_level_eV": -3.42, "dipole_D": -1.88, "starts_tried": 6}, {"distance_Å": 1.4, "screening": 0.002, "electrons": "35 σ, 36 π, 12 δ", "spin": 1, "S²": 0.75, "highest_filled_level_eV": -3.5, "dipole_D": -2.09, "starts_tried": 6}, {"distance_Å": 1.5, "screening": 0.00142, "electrons": "35 σ, 36 π, 12 δ", "spin": 1, "S²": 0.75, "highest_filled_level_eV": -3.56, "dipole_D": -2.32, "starts_tried": 6}, {"distance_Å": 1.6, "screening": 0.00101, "electrons": "35 σ, 36 π, 12 δ", "spin": 1, "S²": 0.75, "highest_filled_level_eV": -3.6, "dipole_D": -2.55, "starts_tried": 6}, {"distance_Å": 1.8, "screening": 0.000501, "electrons": "35 σ, 36 π, 12 δ", "spin": 1, "S²": 0.75, "highest_filled_level_eV": -3.68, "dipole_D": -2.88, "starts_tried": 6}, {"distance_Å": 2.0, "screening": 0.000247, "electrons": "35 σ, 36 π, 12 δ", "spin": 1, "S²": 0.75, "highest_filled_level_eV": -3.79, "dipole_D": -2.97, "starts_tried": 6}, {"distance_Å": 2.2, "screening": 0.000121, "electrons": "35 σ, 36 π, 12 δ", "spin": 1, "S²": 0.75, "highest_filled_level_eV": -3.93, "dipole_D": -2.82, "starts_tried": 6}, {"distance_Å": 2.4, "screening": 5.86e-05, "electrons": "35 σ, 36 π, 12 δ", "spin": 1, "S²": 0.75, "highest_filled_level_eV": -4.1, "dipole_D": -2.49, "starts_tried": 6}, {"distance_Å": 2.6, "screening": 2.72e-05, "electrons": "35 σ, 36 π, 12 δ", "spin": 1, "S²": 0.75, "highest_filled_level_eV": -4.28, "dipole_D": -2.08, "starts_tried": 6}, {"distance_Å": 2.8, "screening": 1.12e-05, "electrons": "35 σ, 36 π, 12 δ", "spin": 1, "S²": 0.75, "highest_filled_level_eV": -4.44, "dipole_D": -1.66, "starts_tried": 6}, {"distance_Å": 3.0, "screening": 3.1e-06, "electrons": "35 σ, 36 π, 12 δ", "spin": 1, "S²": 0.75, "highest_filled_level_eV": -4.58, "dipole_D": -1.27, "starts_tried": 6}]}, "convergence_with_the_basis": [{"distance_Å": 0.45, "r²SCAN_eV": {"double_zeta": 3480.6, "triple_zeta": 3451.5, "quadruple_zeta": 3446.9}, "triple_over_quadruple_in_%": 0.1}, {"distance_Å": 0.9, "r²SCAN_eV": {"double_zeta": 317.9, "triple_zeta": 315.6, "quadruple_zeta": 314.6}, "triple_over_quadruple_in_%": 0.3}, {"distance_Å": 1.4, "r²SCAN_eV": {"double_zeta": 35.21, "triple_zeta": 34.74, "quadruple_zeta": 34.56}, "triple_over_quadruple_in_%": 0.5}, {"distance_Å": 2.0, "r²SCAN_eV": {"double_zeta": 3.006, "triple_zeta": 3.004, "quadruple_zeta": 2.979}, "triple_over_quadruple_in_%": 0.8}], "against_VASP": {"about": "How close VASP's PAW files can come. These are other runs than those above: r²SCAN without spin and with Fermi smearing of 0.3 eV, for the pair and its atoms, so that both codes treat spin and occupations alike. The values are free energies. VASP had its PBE-made files, a cubic box of 11 Å and the stated cutoff. Its error is against PySCF with all electrons, and includes those of its frozen cores, its overlapping spheres, its cutoff and its box, and that of PySCF's basis. The box's reached 3.5% in tests with Cs, at 3 eV. VASP's error is given as a percentage only where the all-electron repulsion is over 3 eV. A null is a run that didn't converge or finish, as VASP's may not where its spheres overlap far.", "values": [{"distance_Å": 1.0, "all_electrons_eV": 195.1, "VASP_eV": {"Kr and Ag at 400 eV": 175.6, "Kr and Ag_pv at 400 eV": 203.8, "Kr_GW and Ag_sv_GW at 900 eV": 156.7}, "error_in_%": {"Kr and Ag at 400 eV": -10.0, "Kr and Ag_pv at 400 eV": 4.5, "Kr_GW and Ag_sv_GW at 900 eV": -19.7}}, {"distance_Å": 1.1, "all_electrons_eV": 123.4, "VASP_eV": {"Kr and Ag at 400 eV": 123.3, "Kr and Ag_pv at 400 eV": 136.1, "Kr_GW and Ag_sv_GW at 900 eV": 103.2}, "error_in_%": {"Kr and Ag at 400 eV": -0.1, "Kr and Ag_pv at 400 eV": 10.3, "Kr_GW and Ag_sv_GW at 900 eV": -16.3}}, {"distance_Å": 1.2, "all_electrons_eV": 79.79, "VASP_eV": {"Kr and Ag at 400 eV": 84.94, "Kr and Ag_pv at 400 eV": 90.25, "Kr_GW and Ag_sv_GW at 900 eV": 70.25}, "error_in_%": {"Kr and Ag at 400 eV": 6.5, "Kr and Ag_pv at 400 eV": 13.1, "Kr_GW and Ag_sv_GW at 900 eV": -12.0}}, {"distance_Å": 1.3, "all_electrons_eV": 52.48, "VASP_eV": {"Kr and Ag at 400 eV": 57.28, "Kr and Ag_pv at 400 eV": 59.34, "Kr_GW and Ag_sv_GW at 900 eV": 48.75}, "error_in_%": {"Kr and Ag at 400 eV": 9.1, "Kr and Ag_pv at 400 eV": 13.1, "Kr_GW and Ag_sv_GW at 900 eV": -7.1}}, {"distance_Å": 1.4, "all_electrons_eV": 34.84, "VASP_eV": {"Kr and Ag at 400 eV": 37.95, "Kr and Ag_pv at 400 eV": 38.75, "Kr_GW and Ag_sv_GW at 900 eV": 33.85}, "error_in_%": {"Kr and Ag at 400 eV": 8.9, "Kr and Ag_pv at 400 eV": 11.2, "Kr_GW and Ag_sv_GW at 900 eV": -2.8}}, {"distance_Å": 1.5, "all_electrons_eV": 23.21, "VASP_eV": {"Kr and Ag at 400 eV": 24.92, "Kr and Ag_pv at 400 eV": 25.26, "Kr_GW and Ag_sv_GW at 900 eV": 23.23}, "error_in_%": {"Kr and Ag at 400 eV": 7.4, "Kr and Ag_pv at 400 eV": 8.8, "Kr_GW and Ag_sv_GW at 900 eV": 0.1}}, {"distance_Å": 1.6, "all_electrons_eV": 15.47, "VASP_eV": {"Kr and Ag at 400 eV": 16.34, "Kr and Ag_pv at 400 eV": 16.51, "Kr_GW and Ag_sv_GW at 900 eV": 15.71}, "error_in_%": {"Kr and Ag at 400 eV": 5.6, "Kr and Ag_pv at 400 eV": 6.7, "Kr_GW and Ag_sv_GW at 900 eV": 1.5}}, {"distance_Å": 1.8, "all_electrons_eV": 6.879, "VASP_eV": {"Kr and Ag at 400 eV": 7.096, "Kr and Ag_pv at 400 eV": 7.174, "Kr_GW and Ag_sv_GW at 900 eV": 6.971}, "error_in_%": {"Kr and Ag at 400 eV": 3.1, "Kr and Ag_pv at 400 eV": 4.3, "Kr_GW and Ag_sv_GW at 900 eV": 1.3}}, {"distance_Å": 2.0, "all_electrons_eV": 3.071, "VASP_eV": {"Kr and Ag at 400 eV": 3.128, "Kr and Ag_pv at 400 eV": 3.171, "Kr_GW and Ag_sv_GW at 900 eV": 3.077}, "error_in_%": {"Kr and Ag at 400 eV": 1.9, "Kr and Ag_pv at 400 eV": 3.3, "Kr_GW and Ag_sv_GW at 900 eV": 0.2}}, {"distance_Å": 2.2, "all_electrons_eV": 1.375, "VASP_eV": {"Kr and Ag at 400 eV": 1.391, "Kr and Ag_pv at 400 eV": 1.413, "Kr_GW and Ag_sv_GW at 900 eV": 1.366}}]}, "notes_on_the_results": {"doubts": ["At 0.6 Å a coupled-cluster amplitude is over 0.25, so one determinant describes the pair poorly, and MP2 and CCSD(T) are less sure there."]}, "run_times": ["a free atom's levels in PySCF, in r²SCAN and then Hartree–Fock, to choose its frozen core, 2 runs (1 atoms): 3 to 4 s each on 16 vCPUs (AMD EPYC, Intel Xeon).", "all-electron runs of a free atom in PySCF: a search of its configurations in r²SCAN, and then LDA, PBE0, ωB97M-V, Hartree–Fock, MP2 and CCSD(T), 2 runs (1 atoms): 29 to 44 s each on 16 vCPUs (AMD EPYC, Intel Xeon).", "all-electron runs of the pair at each distance in PySCF: a search of its configurations in r²SCAN, and then LDA, PBE0, ωB97M-V, Hartree–Fock, MP2 and CCSD(T) (2 atoms): 2,974 s on 32 vCPUs (Intel Xeon).", "a search of the pair's configurations, in all-electron Hartree–Fock in PySCF (2 atoms): 614 s on 16 vCPUs (AMD EPYC).", "all-electron runs of a free atom in PySCF, from each high-spin filling of its s and d orbitals: r²SCAN, LDA, PBE0, ωB97M-V, Hartree–Fock, MP2 and CCSD(T) (1 atoms): 32 s on 16 vCPUs (Intel Xeon).", "all-electron r²SCAN single points without spin in PySCF, of the pair and its atoms (2 atoms): 104 s on 16 vCPUs (AMD EPYC)."]}